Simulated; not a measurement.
{"material": "amorphous Be₀.₇Hf₀.₃O₁.₃ on GaN", "family": "amorphous insulators on GaN and silicon carbide", "design": {"channel": "GaN", "host": "Be", "guest": "Hf", "share": 0.3, "nitrogen": 0}, "what": "one periodic stack of amorphous Be₀.₇Hf₀.₃O₁.₃ and GaN(0001), with two interfaces", "formula": "Be40Ga120Hf17H18N120O83", "method": "Quenched from the melt with the learned potential PET-MAD, and partly relaxed in r²SCAN with the channel's inner planes held. The barriers use this stack's line-up, HSE06 edges for the channel, and dielectric-dependent PBE0 edges for the vibrating glass. The channel is two mirrored halves, whose backs are capped with hydrogen and face each other across a gap.", "check_against_measurements": {"summary": "Barriers for holes were compared with 18 photoemission values from three groups, mostly of simple oxides on GaN. A change of insulator within one group's values was 0.63 eV off, against 1.03 eV for predicting no change, but among the metal oxides alone it was hardly better than predicting no change. Barriers for electrons failed the same check (1.6 eV off, no better than no change), and oxynitrides, the interface's own dipole and the other properties are unchecked.", "properties": {"barrier for holes": {"bar": "missed, with an error in a change of 0.63 eV, where 0.5 was allowed and predicting no change gives 1.03", "least_change_taken_as_resolved": "0.65 eV"}}, "failed": {"barrier for electrons": "an error in a change of 1.63 eV, against a bar of 0.50 and 1.60 for predicting no change"}}, "known_limit": "Against 12 measured cases on GaN and SiC, ten of this method's conduction edges were within about 0.8 eV, as often high as low. MgO's was about 3 eV too low, and that of an oxide of Al and Ti 1.5 eV too high. So a change in the barrier for electrons between insulators was no better than predicting none.", "caveats": ["By our own rule, a cell is partly crystallised if its cations' strongest Bragg peak is over half a perfect crystal's. Glassy ones have 0.15 to 0.4 of it, and some lie between.", "The hybrid's gaps of these glasses can miss those of real films by about 2 eV either way. Silica's is 9.9 eV against a measured 8.9 (Afanas'ev and Stesmans, 2000), and MgO's barriers on GaN are 2.3 eV for holes and 0.1 for electrons, against a measured 1.2 and 2.8 (Supardan and colleagues, 2019)."], "quench_ps": 13.8, "partly_crystallised": false, "strongest_bragg_peak_of_the_cations": 0.125, "barriers_ev": {"electrons": 2.397, "holes": 1.561}, "r2scan_gap_at_one_k_point_ev": 2.314, "largest_force_left_ev_angstrom": 0.115, "structure_from_learned_potential": {"lattice_angstrom": [[9.567, 5.524, 0.0], [-9.567, 5.524, 0.0], [0.0, 0.0, 45.075]], "sites_fractional": [["Ga", 0.0141, 0.5074, 0.6213], ["Ga", 0.1614, 0.8313, 0.6254], ["Ga", 0.0161, 0.0107, 0.625], ["Ga", 0.1775, 0.3413, 0.6213], ["Ga", 0.3473, 0.6772, 0.6222], ["Ga", 0.3406, 0.163, 0.6228], ["Ga", 0.501, 0.4992, 0.621], ["Ga", 0.6737, 0.8367, 0.6228], ["Ga", 0.502, 0.9989, 0.6203], ["Ga", 0.6742, 0.3338, 0.6208], ["Ga", 0.8312, 0.6657, 0.622], ["Ga", 0.8417, 0.1731, 0.624], ["N", 0.1775, 0.6752, 0.6086], ["N", 0.3303, 0.9933, 0.608], ["N", 0.1788, 0.1747, 0.6083], ["N", 0.3411, 0.5083, 0.6072], ["N", 0.5106, 0.8383, 0.6069], ["N", 0.5057, 0.3319, 0.6076], ["N", 0.6668, 0.6681, 0.6077], ["N", 0.8443, 0.0064, 0.6106], ["N", 0.6731, 0.1674, 0.6084], ["N", 0.8429, 0.5035, 0.6082], ["N", 0.9981, 0.8352, 0.6092], ["N", 0.0079, 0.3373, 0.6082], ["Ga", 0.1687, 0.669, 0.5652], ["Ga", 0.3319, 0.9984, 0.565], ["Ga", 0.1681, 0.1674, 0.5651], ["Ga", 0.3343, 0.5014, 0.5643], ["Ga", 0.5012, 0.8334, 0.5643], ["Ga", 0.5, 0.3325, 0.5646], ["Ga", 0.6665, 0.6672, 0.5646], ["Ga", 0.8354, 0.0011, 0.566], ["Ga", 0.6678, 0.1667, 0.5648], ["Ga", 0.8349, 0.5009, 0.5647], ["Ga", 0.0002, 0.834, 0.5657], ["Ga", 0.0009, 0.3336, 0.5648], ["N", 0.0, 0.5, 0.5506], ["N", 0.1667, 0.8333, 0.5506], ["N", 0.0, 0.0, 0.5506], ["N", 0.1667, 0.3333, 0.5506], ["N", 0.3333, 0.6667, 0.5506], ["N", 0.3333, 0.1667, 0.5506], ["N", 0.5, 0.5, 0.5506], ["N", 0.6667, 0.8333, 0.5506], ["N", 0.5, 0.0, 0.5506], ["N", 0.6667, 0.3333, 0.5506], ["N", 0.8333, 0.6667, 0.5506], ["N", 0.8333, 0.1667, 0.5506], ["Ga", 0.0, 0.5, 0.5072], ["Ga", 0.1667, 0.8333, 0.5072], ["Ga", 0.0, 0.0, 0.5072], ["Ga", 0.1667, 0.3333, 0.5072], ["Ga", 0.3333, 0.6667, 0.5072], ["Ga", 0.3333, 0.1667, 0.5072], ["Ga", 0.5, 0.5, 0.5072], ["Ga", 0.6667, 0.8333, 0.5072], ["Ga", 0.5, 0.0, 0.5072], ["Ga", 0.6667, 0.3333, 0.5072], ["Ga", 0.8333, 0.6667, 0.5072], ["Ga", 0.8333, 0.1667, 0.5072], ["N", 0.1667, 0.6667, 0.493], ["N", 0.3333, 1.0, 0.493], ["N", 0.1667, 0.1667, 0.493], ["N", 0.3333, 0.5, 0.493], ["N", 0.5, 0.8333, 0.493], ["N", 0.5, 0.3333, 0.493], ["N", 0.6667, 0.6667, 0.493], ["N", 0.8333, 1.0, 0.493], ["N", 0.6667, 0.1667, 0.493], ["N", 0.8333, 0.5, 0.493], ["N", 0.0, 0.8333, 0.493], ["N", 1.0, 0.3333, 0.493], ["Ga", 0.1667, 0.6667, 0.4496], ["Ga", 0.3333, 1.0, 0.4496], ["Ga", 0.1667, 0.1667, 0.4496], ["Ga", 0.3333, 0.5, 0.4496], ["Ga", 0.5, 0.8333, 0.4496], ["Ga", 0.5, 0.3333, 0.4496], ["Ga", 0.6667, 0.6667, 0.4496], ["Ga", 0.8333, 1.0, 0.4496], ["Ga", 0.6667, 0.1667, 0.4496], ["Ga", 0.8333, 0.5, 0.4496], ["Ga", 0.0, 0.8333, 0.4496], ["Ga", 1.0, 0.3333, 0.4496], ["N", 0.0, 0.5, 0.4354], ["N", 0.1667, 0.8333, 0.4354], ["N", 0.0, 0.0, 0.4354], ["N", 0.1667, 0.3333, 0.4354], ["N", 0.3333, 0.6667, 0.4354], ["N", 0.3333, 0.1667, 0.4354], ["N", 0.5, 0.5, 0.4354], ["N", 0.6667, 0.8333, 0.4354], ["N", 0.5, 0.0, 0.4354], ["N", 0.6667, 0.3333, 0.4354], ["N", 0.8333, 0.6667, 0.4354], ["N", 0.8333, 0.1667, 0.4354], ["Ga", 0.0, 0.5, 0.392], ["Ga", 0.1667, 0.8333, 0.392], ["Ga", 0.0, 0.0, 0.392], ["Ga", 0.1667, 0.3333, 0.392], ["Ga", 0.3333, 0.6667, 0.392], ["Ga", 0.3333, 0.1667, 0.392], ["Ga", 0.5, 0.5, 0.392], ["Ga", 0.6667, 0.8333, 0.392], ["Ga", 0.5, 0.0, 0.392], ["Ga", 0.6667, 0.3333, 0.392], ["Ga", 0.8333, 0.6667, 0.392], ["Ga", 0.8333, 0.1667, 0.392], ["N", 0.1667, 0.6667, 0.3778], ["N", 0.3333, 1.0, 0.3778], ["N", 0.1667, 0.1667, 0.3778], ["N", 0.3333, 0.5, 0.3778], ["N", 0.5, 0.8333, 0.3778], ["N", 0.5, 0.3333, 0.3778], ["N", 0.6667, 0.6667, 0.3778], ["N", 0.8333, 1.0, 0.3778], ["N", 0.6667, 0.1667, 0.3778], ["N", 0.8333, 0.5, 0.3778], ["N", 0.0, 0.8333, 0.3778], ["N", 1.0, 0.3333, 0.3778], ["H", 0.3333, 1.0, 0.3552], ["H", 0.1667, 0.1667, 0.3552], ["H", 0.3333, 0.5, 0.3552], ["H", 0.5, 0.8333, 0.3552], ["H", 0.6667, 0.6667, 0.3552], ["H", 0.6667, 0.1667, 0.3552], ["H", 0.8333, 0.5, 0.3552], ["H", 0.0, 0.8333, 0.3552], ["H", 1.0, 0.3333, 0.3552], ["Ga", 0.9912, 0.4895, 0.9989], ["Ga", 0.161, 0.8317, 0.0012], ["Ga", 0.9948, 0.9941, 0.0048], ["Ga", 0.1661, 0.331, 0.0017], ["Ga", 0.3283, 0.666, 0.9983], ["Ga", 0.3251, 0.1603, 0.9991], ["Ga", 0.4966, 0.4951, 0.0017], ["Ga", 0.6677, 0.8328, 0.997], ["Ga", 0.4947, 0.0018, 0.9965], ["Ga", 0.6604, 0.3283, 0.9996], ["Ga", 0.836, 0.6658, 0.0007], ["Ga", 0.8385, 0.1605, 0.0042], ["N", 0.1587, 0.6603, 0.0125], ["N", 0.3319, 0.9981, 0.0144], ["N", 0.1635, 0.1638, 0.0155], ["N", 0.3332, 0.5026, 0.0146], ["N", 0.4985, 0.8349, 0.0108], ["N", 0.4939, 0.3256, 0.0142], ["N", 0.6661, 0.6654, 0.0128], ["N", 0.8251, 0.9896, 0.0169], ["N", 0.6664, 0.1635, 0.0121], ["N", 0.8272, 0.4932, 0.0137], ["N", 0.9966, 0.8275, 0.0171], ["N", 0.0025, 0.3351, 0.0158], ["Ga", 0.1656, 0.6655, 0.0568], ["Ga", 0.3336, 0.0001, 0.0573], ["Ga", 0.1672, 0.1668, 0.0582], ["Ga", 0.3335, 0.501, 0.0577], ["Ga", 0.5003, 0.8341, 0.0559], ["Ga", 0.4989, 0.3319, 0.0576], ["Ga", 0.6674, 0.6678, 0.0569], ["Ga", 0.8316, 0.9977, 0.059], ["Ga", 0.6655, 0.1658, 0.0569], ["Ga", 0.8329, 0.4992, 0.0573], ["Ga", 0.9999, 0.8321, 0.059], ["Ga", 0.0013, 0.3348, 0.0584], ["N", 0.0, 0.5, 0.0718], ["N", 0.1667, 0.8333, 0.0718], ["N", 0.0, 0.0, 0.0718], ["N", 0.1667, 0.3333, 0.0718], ["N", 0.3333, 0.6667, 0.0718], ["N", 0.3333, 0.1667, 0.0718], ["N", 0.5, 0.5, 0.0718], ["N", 0.6667, 0.8333, 0.0718], ["N", 0.5, 0.0, 0.0718], ["N", 0.6667, 0.3333, 0.0718], ["N", 0.8333, 0.6667, 0.0718], ["N", 0.8333, 0.1667, 0.0718], ["Ga", 0.0, 0.5, 0.1152], ["Ga", 0.1667, 0.8333, 0.1152], ["Ga", 0.0, 0.0, 0.1152], ["Ga", 0.1667, 0.3333, 0.1152], ["Ga", 0.3333, 0.6667, 0.1152], ["Ga", 0.3333, 0.1667, 0.1152], ["Ga", 0.5, 0.5, 0.1152], ["Ga", 0.6667, 0.8333, 0.1152], ["Ga", 0.5, 0.0, 0.1152], ["Ga", 0.6667, 0.3333, 0.1152], ["Ga", 0.8333, 0.6667, 0.1152], ["Ga", 0.8333, 0.1667, 0.1152], ["N", 0.1667, 0.6667, 0.1294], ["N", 0.3333, 1.0, 0.1294], ["N", 0.1667, 0.1667, 0.1294], ["N", 0.3333, 0.5, 0.1294], ["N", 0.5, 0.8333, 0.1294], ["N", 0.5, 0.3333, 0.1294], ["N", 0.6667, 0.6667, 0.1294], ["N", 0.8333, 1.0, 0.1294], ["N", 0.6667, 0.1667, 0.1294], ["N", 0.8333, 0.5, 0.1294], ["N", 0.0, 0.8333, 0.1294], ["N", 1.0, 0.3333, 0.1294], ["Ga", 0.1667, 0.6667, 0.1729], ["Ga", 0.3333, 1.0, 0.1729], ["Ga", 0.1667, 0.1667, 0.1729], ["Ga", 0.3333, 0.5, 0.1729], ["Ga", 0.5, 0.8333, 0.1729], ["Ga", 0.5, 0.3333, 0.1729], ["Ga", 0.6667, 0.6667, 0.1729], ["Ga", 0.8333, 1.0, 0.1729], ["Ga", 0.6667, 0.1667, 0.1729], ["Ga", 0.8333, 0.5, 0.1729], ["Ga", 0.0, 0.8333, 0.1729], ["Ga", 1.0, 0.3333, 0.1729], ["N", 0.0, 0.5, 0.1871], ["N", 0.1667, 0.8333, 0.1871], ["N", 0.0, 0.0, 0.1871], ["N", 0.1667, 0.3333, 0.1871], ["N", 0.3333, 0.6667, 0.1871], ["N", 0.3333, 0.1667, 0.1871], ["N", 0.5, 0.5, 0.1871], ["N", 0.6667, 0.8333, 0.1871], ["N", 0.5, 0.0, 0.1871], ["N", 0.6667, 0.3333, 0.1871], ["N", 0.8333, 0.6667, 0.1871], ["N", 0.8333, 0.1667, 0.1871], ["Ga", 0.0, 0.5, 0.2305], ["Ga", 0.1667, 0.8333, 0.2305], ["Ga", 0.0, 0.0, 0.2305], ["Ga", 0.1667, 0.3333, 0.2305], ["Ga", 0.3333, 0.6667, 0.2305], ["Ga", 0.3333, 0.1667, 0.2305], ["Ga", 0.5, 0.5, 0.2305], ["Ga", 0.6667, 0.8333, 0.2305], ["Ga", 0.5, 0.0, 0.2305], ["Ga", 0.6667, 0.3333, 0.2305], ["Ga", 0.8333, 0.6667, 0.2305], ["Ga", 0.8333, 0.1667, 0.2305], ["N", 0.1667, 0.6667, 0.2447], ["N", 0.3333, 1.0, 0.2447], ["N", 0.1667, 0.1667, 0.2447], ["N", 0.3333, 0.5, 0.2447], ["N", 0.5, 0.8333, 0.2447], ["N", 0.5, 0.3333, 0.2447], ["N", 0.6667, 0.6667, 0.2447], ["N", 0.8333, 1.0, 0.2447], ["N", 0.6667, 0.1667, 0.2447], ["N", 0.8333, 0.5, 0.2447], ["N", 0.0, 0.8333, 0.2447], ["N", 1.0, 0.3333, 0.2447], ["H", 0.3333, 1.0, 0.2673], ["H", 0.1667, 0.1667, 0.2673], ["H", 0.3333, 0.5, 0.2673], ["H", 0.5, 0.8333, 0.2673], ["H", 0.6667, 0.6667, 0.2673], ["H", 0.6667, 0.1667, 0.2673], ["H", 0.8333, 0.5, 0.2673], ["H", 0.0, 0.8333, 0.2673], ["H", 1.0, 0.3333, 0.2673], ["Hf", 0.56, 0.7253, 0.8306], ["Be", 0.1904, 0.2145, 0.8931], ["O", 0.667, 0.6804, 0.8635], ["O", 0.1147, 0.4993, 0.7566], ["Be", 0.9092, 0.2734, 0.9477], ["Be", 0.0902, 0.481, 0.7901], ["O", 0.1652, 0.9862, 0.7082], ["Hf", 0.7788, 0.972, 0.7919], ["O", 0.8969, 0.8176, 0.696], ["Be", 0.4776, 0.4185, 0.7878], ["O", 0.6969, 0.8591, 0.9558], ["Hf", 0.4189, 0.106, 0.8047], ["O", 0.0024, 0.4559, 0.8525], ["O", 0.166, 0.4217, 0.8115], ["O", 0.8929, 0.0754, 0.7094], ["O", 0.4415, 0.0544, 0.7113], ["Be", 0.6081, 0.8986, 0.8847], ["Be", 0.9374, 0.1128, 0.743], ["Hf", 0.9847, 0.2784, 0.8352], ["O", 0.8025, 0.1323, 0.7591], ["O", 0.5888, 0.9202, 0.7095], ["O", 0.4275, 0.4143, 0.756], ["O", 0.0367, 0.8725, 0.801], ["Be", 0.8148, 0.2435, 0.8938], ["Be", 0.2866, 0.9901, 0.9475], ["O", 0.6592, 0.848, 0.6636], ["Be", 0.3149, 0.5271, 0.821], ["Hf", 0.3416, 0.5077, 0.9368], ["O", 0.7664, 0.8069, 0.8139], ["O", 0.0949, 0.1556, 0.9207], ["O", 0.4664, 0.0404, 0.9562], ["O", 0.7601, 0.6156, 0.6606], ["O", 0.9793, 0.96, 0.9654], ["Be", 0.2677, 0.4377, 0.8757], ["Be", 0.9534, 0.2064, 0.69], ["Hf", 0.1042, 0.0806, 0.7835], ["Hf", 0.5415, 0.5024, 0.8845], ["O", 0.2066, 0.7826, 0.8622], ["O", 0.7346, 0.2794, 0.7201], ["Hf", 0.8945, 0.0228, 0.9333], ["O", 0.4963, 0.4817, 0.9607], ["Be", 0.448, 0.9946, 0.9111], ["Be", 0.1881, 0.6594, 0.7462], ["Hf", 0.2256, 0.5419, 0.6874], ["Be", 0.1994, 0.1735, 0.847], ["O", 0.3378, 0.3682, 0.9015], ["O", 0.8061, 0.1824, 0.8634], ["O", 0.3503, 0.6901, 0.8223], ["O", 0.5225, 0.6401, 0.9154], ["Be", 0.3447, 0.3651, 0.6751], ["O", 0.4949, 0.983, 0.6608], ["O", 0.0522, 0.5272, 0.6626], ["Be", 0.7982, 0.8119, 0.8758], ["Be", 0.596, 0.4432, 0.9457], ["O", 0.8675, 0.2216, 0.6641], ["O", 0.9769, 0.0992, 0.8147], ["Be", 0.8642, 0.4379, 0.864], ["Hf", 0.2527, 0.7235, 0.8996], ["O", 0.0759, 0.0399, 0.6638], ["O", 0.0505, 0.6699, 0.9099], ["O", 0.1915, 0.6821, 0.7092], ["Be", 0.1961, 0.1973, 0.9477], ["O", 0.5581, 0.3519, 0.8635], ["O", 0.5393, 0.3371, 0.8042], ["O", 0.8243, 0.3888, 0.8963], ["O", 0.2387, 0.5344, 0.8994], ["O", 0.9392, 0.4254, 0.9577], ["Be", 0.5436, 0.2081, 0.8722], ["Be", 0.6386, 0.3874, 0.832], ["O", 0.7993, 0.4703, 0.8365], ["O", 0.3783, 0.6991, 0.6637], ["O", 0.3509, 0.1279, 0.6628], ["O", 0.4725, 0.8711, 0.9017], ["Be", 0.0858, 0.3652, 0.7409], ["O", 0.7389, 0.8863, 0.9001], ["O", 0.7521, 0.1241, 0.8119], ["Be", 0.8141, 0.2299, 0.7861], ["O", 0.9121, 0.9754, 0.761], ["O", 0.0897, 0.2324, 0.7539], ["O", 0.2758, 0.0793, 0.767], ["O", 0.9167, 0.5822, 0.6997], ["O", 0.9358, 0.8454, 0.8584], ["Hf", 0.7512, 0.8704, 0.7037], ["O", 0.083, 0.6419, 0.809], ["Be", 0.0912, 0.769, 0.7898], ["O", 0.2926, 0.1395, 0.9577], ["O", 0.1491, 0.2789, 0.8625], ["Hf", 0.8573, 0.3847, 0.688], ["Be", 0.524, 0.8667, 0.6753], ["Be", 0.2355, 0.7475, 0.8276], ["Be", 0.4317, 0.0615, 0.677], ["Be", 0.9486, 0.5048, 0.8222], ["O", 0.6151, 0.9126, 0.851], ["O", 0.1382, 0.7702, 0.7573], ["O", 0.3154, 0.6502, 0.9572], ["O", 0.8837, 0.6722, 0.9608], ["O", 0.6373, 0.3315, 0.9572], ["O", 0.2226, 0.3823, 0.6613], ["O", 0.6411, 0.7277, 0.7348], ["Hf", 0.269, 0.9486, 0.7368], ["Be", 0.6377, 0.7797, 0.9267], ["O", 0.0298, 0.3534, 0.7073], ["O", 0.3318, 0.508, 0.7197], ["O", 0.492, 0.4501, 0.6616], ["O", 0.8454, 0.1818, 0.9203], ["O", 0.9145, 0.1638, 0.9678], ["Hf", 0.6188, 0.0878, 0.7329], ["Be", 0.5547, 0.1869, 0.9395], ["Hf", 0.4627, 0.6265, 0.7548], ["O", 0.2032, 0.093, 0.8752], ["O", 0.6865, 0.3551, 0.6627], ["O", 0.9262, 0.3713, 0.7988], ["Be", 0.003, 0.839, 0.9507], ["Be", 0.0512, 0.9058, 0.6826], ["Be", 0.4003, 0.8019, 0.7922], ["O", 0.3515, 0.7276, 0.7599], ["O", 0.2829, 0.932, 0.9131], ["Be", 0.9153, 0.8344, 0.8236], ["O", 0.2548, 0.1543, 0.8178], ["O", 0.2094, 0.3345, 0.9617], ["O", 0.0971, 0.7977, 0.665], ["O", 0.5419, 0.1562, 0.9052], ["Be", 0.8598, 0.6715, 0.6871], ["O", 0.3976, 0.5258, 0.8536], ["O", 0.518, 0.0819, 0.7698], ["Be", 0.0739, 0.6695, 0.6856], ["Be", 0.2289, 0.119, 0.6853], ["Hf", 0.8751, 0.5315, 0.9292], ["O", 0.5683, 0.8361, 0.7906], ["Be", 0.6692, 0.085, 0.8427], ["O", 0.6799, 0.5124, 0.9171], ["Be", 0.3353, 0.3633, 0.7283], ["Hf", 0.1042, 0.8892, 0.8845], ["O", 0.5419, 0.1271, 0.8429], ["O", 0.1546, 0.8619, 0.9617], ["Be", 0.6377, 0.4661, 0.6656], ["O", 0.3255, 0.8902, 0.8068], ["O", 0.2995, 0.2668, 0.7018], ["O", 0.4674, 0.5562, 0.7993], ["O", 0.9739, 0.8709, 0.9164]]}, "structure_after_r2scan": {"lattice_angstrom": [[9.567, 5.524, 0.0], [-9.567, 5.524, 0.0], [0.0, 0.0, 45.075]], "sites_fractional": [["Ga", 0.012, 0.5073, 0.6214], ["Ga", 0.1586, 0.8309, 0.6254], ["Ga", 0.0144, 0.0111, 0.6246], ["Ga", 0.1757, 0.3419, 0.6213], ["Ga", 0.3456, 0.6774, 0.6223], ["Ga", 0.3392, 0.1633, 0.623], ["Ga", 0.4995, 0.4996, 0.621], ["Ga", 0.6723, 0.8375, 0.6232], ["Ga", 0.5005, 0.9994, 0.6207], ["Ga", 0.6727, 0.334, 0.6207], ["Ga", 0.8296, 0.6658, 0.6219], ["Ga", 0.8399, 0.1736, 0.6239], ["N", 0.1757, 0.6751, 0.6087], ["N", 0.3289, 0.9935, 0.6082], ["N", 0.1783, 0.1758, 0.6083], ["N", 0.3399, 0.5089, 0.6072], ["N", 0.5093, 0.8389, 0.6071], ["N", 0.5045, 0.3325, 0.6076], ["N", 0.6652, 0.6689, 0.6078], ["N", 0.8425, 0.0068, 0.6106], ["N", 0.6714, 0.1676, 0.6084], ["N", 0.8416, 0.5036, 0.6082], ["N", 0.9966, 0.8354, 0.6089], ["N", 0.0065, 0.3378, 0.6081], ["Ga", 0.1685, 0.669, 0.5653], ["Ga", 0.3317, 0.9985, 0.5652], ["Ga", 0.1683, 0.1677, 0.5652], ["Ga", 0.3343, 0.5015, 0.5644], ["Ga", 0.5012, 0.8336, 0.5645], ["Ga", 0.4999, 0.3325, 0.5647], ["Ga", 0.6663, 0.6674, 0.5648], ["Ga", 0.8351, 0.001, 0.5661], ["Ga", 0.6676, 0.1666, 0.5649], ["Ga", 0.8348, 0.5009, 0.5648], ["Ga", 0.9999, 0.834, 0.5656], ["Ga", 0.0008, 0.3337, 0.5649], ["N", 0.0, 0.5, 0.5506], ["N", 0.1667, 0.8333, 0.5506], ["N", 0.0, 0.0, 0.5506], ["N", 0.1667, 0.3333, 0.5506], ["N", 0.3333, 0.6667, 0.5506], ["N", 0.3333, 0.1667, 0.5506], ["N", 0.5, 0.5, 0.5506], ["N", 0.6667, 0.8333, 0.5506], ["N", 0.5, 0.0, 0.5506], ["N", 0.6667, 0.3333, 0.5506], ["N", 0.8333, 0.6667, 0.5506], ["N", 0.8333, 0.1667, 0.5506], ["Ga", 0.0, 0.5, 0.5072], ["Ga", 0.1667, 0.8333, 0.5072], ["Ga", 0.0, 0.0, 0.5072], ["Ga", 0.1667, 0.3333, 0.5072], ["Ga", 0.3333, 0.6667, 0.5072], ["Ga", 0.3333, 0.1667, 0.5072], ["Ga", 0.5, 0.5, 0.5072], ["Ga", 0.6667, 0.8333, 0.5072], ["Ga", 0.5, 0.0, 0.5072], ["Ga", 0.6667, 0.3333, 0.5072], ["Ga", 0.8333, 0.6667, 0.5072], ["Ga", 0.8333, 0.1667, 0.5072], ["N", 0.1667, 0.6667, 0.493], ["N", 0.3333, 1.0, 0.493], ["N", 0.1667, 0.1667, 0.493], ["N", 0.3333, 0.5, 0.493], ["N", 0.5, 0.8333, 0.493], ["N", 0.5, 0.3333, 0.493], ["N", 0.6667, 0.6667, 0.493], ["N", 0.8333, 1.0, 0.493], ["N", 0.6667, 0.1667, 0.493], ["N", 0.8333, 0.5, 0.493], ["N", 0.0, 0.8333, 0.493], ["N", 1.0, 0.3333, 0.493], ["Ga", 0.1667, 0.6667, 0.4496], ["Ga", 0.3333, 1.0, 0.4496], ["Ga", 0.1667, 0.1667, 0.4496], ["Ga", 0.3333, 0.5, 0.4496], ["Ga", 0.5, 0.8333, 0.4496], ["Ga", 0.5, 0.3333, 0.4496], ["Ga", 0.6667, 0.6667, 0.4496], ["Ga", 0.8333, 1.0, 0.4496], ["Ga", 0.6667, 0.1667, 0.4496], ["Ga", 0.8333, 0.5, 0.4496], ["Ga", 0.0, 0.8333, 0.4496], ["Ga", 1.0, 0.3333, 0.4496], ["N", 0.0, 0.5, 0.4354], ["N", 0.1667, 0.8333, 0.4354], ["N", 0.0, 0.0, 0.4354], ["N", 0.1667, 0.3333, 0.4354], ["N", 0.3333, 0.6667, 0.4354], ["N", 0.3333, 0.1667, 0.4354], ["N", 0.5, 0.5, 0.4354], ["N", 0.6667, 0.8333, 0.4354], ["N", 0.5, 0.0, 0.4354], ["N", 0.6667, 0.3333, 0.4354], ["N", 0.8333, 0.6667, 0.4354], ["N", 0.8333, 0.1667, 0.4354], ["Ga", 0.0, 0.5, 0.392], ["Ga", 0.1667, 0.8333, 0.392], ["Ga", 0.0, 0.0, 0.392], ["Ga", 0.1667, 0.3333, 0.392], ["Ga", 0.3333, 0.6667, 0.392], ["Ga", 0.3333, 0.1667, 0.392], ["Ga", 0.5, 0.5, 0.392], ["Ga", 0.6667, 0.8333, 0.392], ["Ga", 0.5, 0.0, 0.392], ["Ga", 0.6667, 0.3333, 0.392], ["Ga", 0.8333, 0.6667, 0.392], ["Ga", 0.8333, 0.1667, 0.392], ["N", 0.1667, 0.6667, 0.3778], ["N", 0.3333, 1.0, 0.3778], ["N", 0.1667, 0.1667, 0.3778], ["N", 0.3333, 0.5, 0.3778], ["N", 0.5, 0.8333, 0.3778], ["N", 0.5, 0.3333, 0.3778], ["N", 0.6667, 0.6667, 0.3778], ["N", 0.8333, 1.0, 0.3778], ["N", 0.6667, 0.1667, 0.3778], ["N", 0.8333, 0.5, 0.3778], ["N", 0.0, 0.8333, 0.3778], ["N", 1.0, 0.3333, 0.3778], ["H", 0.3333, 1.0, 0.3552], ["H", 0.1667, 0.1667, 0.3552], ["H", 0.3333, 0.5, 0.3552], ["H", 0.5, 0.8333, 0.3552], ["H", 0.6667, 0.6667, 0.3552], ["H", 0.6667, 0.1667, 0.3552], ["H", 0.8333, 0.5, 0.3552], ["H", 0.0, 0.8333, 0.3552], ["H", 1.0, 0.3333, 0.3552], ["Ga", 0.989, 0.4893, 0.9986], ["Ga", 0.1587, 0.8315, 0.001], ["Ga", 0.9925, 0.994, 0.0046], ["Ga", 0.1642, 0.331, 0.0016], ["Ga", 0.3261, 0.6658, 0.9985], ["Ga", 0.323, 0.1605, 0.9989], ["Ga", 0.4946, 0.4953, 0.0013], ["Ga", 0.6656, 0.8333, 0.997], ["Ga", 0.4926, 0.0016, 0.9962], ["Ga", 0.6586, 0.329, 0.9994], ["Ga", 0.8341, 0.6659, 0.0006], ["Ga", 0.8366, 0.1607, 0.004], ["N", 0.1567, 0.6605, 0.0126], ["N", 0.3303, 0.9985, 0.0141], ["N", 0.1617, 0.1638, 0.0153], ["N", 0.3315, 0.5023, 0.0146], ["N", 0.4965, 0.8352, 0.0109], ["N", 0.4921, 0.3259, 0.0141], ["N", 0.6643, 0.6657, 0.0128], ["N", 0.8233, 0.9899, 0.0168], ["N", 0.6645, 0.1638, 0.0119], ["N", 0.8258, 0.4934, 0.0137], ["N", 0.995, 0.8279, 0.0171], ["N", 0.0008, 0.3352, 0.0157], ["Ga", 0.1651, 0.6654, 0.0567], ["Ga", 0.3334, 0.0002, 0.0571], ["Ga", 0.167, 0.1668, 0.0581], ["Ga", 0.3333, 0.501, 0.0576], ["Ga", 0.5001, 0.8343, 0.0559], ["Ga", 0.4986, 0.3319, 0.0574], ["Ga", 0.6671, 0.6678, 0.0568], ["Ga", 0.8314, 0.9977, 0.0589], ["Ga", 0.6652, 0.1658, 0.0568], ["Ga", 0.8327, 0.4992, 0.0573], ["Ga", 0.9996, 0.8321, 0.0589], ["Ga", 0.0012, 0.3349, 0.0583], ["N", 0.0, 0.5, 0.0718], ["N", 0.1667, 0.8333, 0.0718], ["N", 0.0, 0.0, 0.0718], ["N", 0.1667, 0.3333, 0.0718], ["N", 0.3333, 0.6667, 0.0718], ["N", 0.3333, 0.1667, 0.0718], ["N", 0.5, 0.5, 0.0718], ["N", 0.6667, 0.8333, 0.0718], ["N", 0.5, 0.0, 0.0718], ["N", 0.6667, 0.3333, 0.0718], ["N", 0.8333, 0.6667, 0.0718], ["N", 0.8333, 0.1667, 0.0718], ["Ga", 0.0, 0.5, 0.1152], ["Ga", 0.1667, 0.8333, 0.1152], ["Ga", 0.0, 0.0, 0.1152], ["Ga", 0.1667, 0.3333, 0.1152], ["Ga", 0.3333, 0.6667, 0.1152], ["Ga", 0.3333, 0.1667, 0.1152], ["Ga", 0.5, 0.5, 0.1152], ["Ga", 0.6667, 0.8333, 0.1152], ["Ga", 0.5, 0.0, 0.1152], ["Ga", 0.6667, 0.3333, 0.1152], ["Ga", 0.8333, 0.6667, 0.1152], ["Ga", 0.8333, 0.1667, 0.1152], ["N", 0.1667, 0.6667, 0.1294], ["N", 0.3333, 1.0, 0.1294], ["N", 0.1667, 0.1667, 0.1294], ["N", 0.3333, 0.5, 0.1294], ["N", 0.5, 0.8333, 0.1294], ["N", 0.5, 0.3333, 0.1294], ["N", 0.6667, 0.6667, 0.1294], ["N", 0.8333, 1.0, 0.1294], ["N", 0.6667, 0.1667, 0.1294], ["N", 0.8333, 0.5, 0.1294], ["N", 0.0, 0.8333, 0.1294], ["N", 1.0, 0.3333, 0.1294], ["Ga", 0.1667, 0.6667, 0.1729], ["Ga", 0.3333, 1.0, 0.1729], ["Ga", 0.1667, 0.1667, 0.1729], ["Ga", 0.3333, 0.5, 0.1729], ["Ga", 0.5, 0.8333, 0.1729], ["Ga", 0.5, 0.3333, 0.1729], ["Ga", 0.6667, 0.6667, 0.1729], ["Ga", 0.8333, 1.0, 0.1729], ["Ga", 0.6667, 0.1667, 0.1729], ["Ga", 0.8333, 0.5, 0.1729], ["Ga", 0.0, 0.8333, 0.1729], ["Ga", 1.0, 0.3333, 0.1729], ["N", 0.0, 0.5, 0.1871], ["N", 0.1667, 0.8333, 0.1871], ["N", 0.0, 0.0, 0.1871], ["N", 0.1667, 0.3333, 0.1871], ["N", 0.3333, 0.6667, 0.1871], ["N", 0.3333, 0.1667, 0.1871], ["N", 0.5, 0.5, 0.1871], ["N", 0.6667, 0.8333, 0.1871], ["N", 0.5, 0.0, 0.1871], ["N", 0.6667, 0.3333, 0.1871], ["N", 0.8333, 0.6667, 0.1871], ["N", 0.8333, 0.1667, 0.1871], ["Ga", 0.0, 0.5, 0.2305], ["Ga", 0.1667, 0.8333, 0.2305], ["Ga", 0.0, 0.0, 0.2305], ["Ga", 0.1667, 0.3333, 0.2305], ["Ga", 0.3333, 0.6667, 0.2305], ["Ga", 0.3333, 0.1667, 0.2305], ["Ga", 0.5, 0.5, 0.2305], ["Ga", 0.6667, 0.8333, 0.2305], ["Ga", 0.5, 0.0, 0.2305], ["Ga", 0.6667, 0.3333, 0.2305], ["Ga", 0.8333, 0.6667, 0.2305], ["Ga", 0.8333, 0.1667, 0.2305], ["N", 0.1667, 0.6667, 0.2447], ["N", 0.3333, 1.0, 0.2447], ["N", 0.1667, 0.1667, 0.2447], ["N", 0.3333, 0.5, 0.2447], ["N", 0.5, 0.8333, 0.2447], ["N", 0.5, 0.3333, 0.2447], ["N", 0.6667, 0.6667, 0.2447], ["N", 0.8333, 1.0, 0.2447], ["N", 0.6667, 0.1667, 0.2447], ["N", 0.8333, 0.5, 0.2447], ["N", 0.0, 0.8333, 0.2447], ["N", 1.0, 0.3333, 0.2447], ["H", 0.3333, 1.0, 0.2673], ["H", 0.1667, 0.1667, 0.2673], ["H", 0.3333, 0.5, 0.2673], ["H", 0.5, 0.8333, 0.2673], ["H", 0.6667, 0.6667, 0.2673], ["H", 0.6667, 0.1667, 0.2673], ["H", 0.8333, 0.5, 0.2673], ["H", 0.0, 0.8333, 0.2673], ["H", 1.0, 0.3333, 0.2673], ["Hf", 0.5501, 0.723, 0.8304], ["Be", 0.1814, 0.2118, 0.8929], ["O", 0.6573, 0.6779, 0.8634], ["O", 0.1115, 0.497, 0.7566], ["Be", 0.9052, 0.2732, 0.9476], ["Be", 0.0819, 0.4707, 0.7896], ["O", 0.1571, 0.9832, 0.7079], ["Hf", 0.7694, 0.97, 0.7919], ["O", 0.8886, 0.8163, 0.6954], ["Be", 0.4703, 0.4177, 0.788], ["O", 0.6904, 0.8596, 0.9558], ["Hf", 0.4096, 0.1042, 0.8044], ["O", 0.9936, 0.4522, 0.8522], ["O", 0.1575, 0.4165, 0.8114], ["O", 0.886, 0.075, 0.7094], ["O", 0.4306, 0.0472, 0.7118], ["Be", 0.6019, 0.8996, 0.8847], ["Be", 0.9267, 0.1109, 0.7431], ["Hf", 0.9745, 0.2744, 0.8352], ["O", 0.7945, 0.1309, 0.7591], ["O", 0.5828, 0.9195, 0.7099], ["O", 0.419, 0.4125, 0.7562], ["O", 0.0233, 0.8681, 0.8007], ["Be", 0.8054, 0.2409, 0.8941], ["Be", 0.2786, 0.9892, 0.9472], ["O", 0.6556, 0.8484, 0.664], ["Be", 0.3044, 0.5243, 0.8217], ["Hf", 0.3351, 0.5078, 0.9366], ["O", 0.7571, 0.8061, 0.8143], ["O", 0.0885, 0.1536, 0.9207], ["O", 0.464, 0.0395, 0.9556], ["O", 0.7548, 0.6126, 0.6601], ["O", 0.9726, 0.9582, 0.9653], ["Be", 0.259, 0.4357, 0.8761], ["Be", 0.9466, 0.2063, 0.6903], ["Hf", 0.0951, 0.0775, 0.7828], ["Hf", 0.5327, 0.5007, 0.8843], ["O", 0.2015, 0.7845, 0.8619], ["O", 0.7254, 0.2771, 0.7198], ["Hf", 0.8874, 0.0209, 0.9332], ["O", 0.4911, 0.4806, 0.9605], ["Be", 0.4437, 0.9934, 0.913], ["Be", 0.179, 0.6574, 0.7467], ["Hf", 0.2209, 0.5444, 0.6876], ["Be", 0.1903, 0.1723, 0.8466], ["O", 0.3285, 0.3669, 0.9015], ["O", 0.7963, 0.1801, 0.8636], ["O", 0.3389, 0.6861, 0.8218], ["O", 0.5161, 0.6397, 0.9156], ["Be", 0.3394, 0.3674, 0.6753], ["O", 0.4927, 0.9844, 0.6612], ["O", 0.047, 0.5279, 0.6628], ["Be", 0.7882, 0.8097, 0.8752], ["Be", 0.5924, 0.4444, 0.9455], ["O", 0.8635, 0.223, 0.6639], ["O", 0.9674, 0.0956, 0.8145], ["Be", 0.8557, 0.434, 0.8638], ["Hf", 0.2467, 0.7252, 0.8991], ["O", 0.0716, 0.04, 0.6634], ["O", 0.0434, 0.6697, 0.9092], ["O", 0.1845, 0.6848, 0.7093], ["Be", 0.1909, 0.1966, 0.9474], ["O", 0.5485, 0.3493, 0.8638], ["O", 0.5304, 0.3354, 0.8044], ["O", 0.817, 0.3873, 0.8963], ["O", 0.2328, 0.536, 0.8993], ["O", 0.9345, 0.4247, 0.9574], ["Be", 0.5339, 0.2049, 0.8724], ["Be", 0.6292, 0.3831, 0.832], ["O", 0.7902, 0.4661, 0.8364], ["O", 0.3735, 0.7, 0.6637], ["O", 0.3463, 0.1264, 0.663], ["O", 0.468, 0.8709, 0.9023], ["Be", 0.0795, 0.362, 0.7406], ["O", 0.7322, 0.8853, 0.8998], ["O", 0.7429, 0.1225, 0.812], ["Be", 0.8039, 0.2272, 0.7861], ["O", 0.9001, 0.9718, 0.7605], ["O", 0.0799, 0.2292, 0.7539], ["O", 0.263, 0.0682, 0.7668], ["O", 0.9095, 0.5812, 0.6999], ["O", 0.9267, 0.8434, 0.8585], ["Hf", 0.7445, 0.8696, 0.7047], ["O", 0.0722, 0.6428, 0.8097], ["Be", 0.0728, 0.7619, 0.7897], ["O", 0.2872, 0.1381, 0.9574], ["O", 0.1396, 0.2769, 0.8626], ["Hf", 0.8504, 0.3836, 0.6884], ["Be", 0.5218, 0.8682, 0.6758], ["Be", 0.2255, 0.7463, 0.8271], ["Be", 0.4263, 0.0597, 0.6775], ["Be", 0.9409, 0.5032, 0.8221], ["O", 0.6052, 0.9105, 0.851], ["O", 0.1215, 0.7615, 0.7575], ["O", 0.3105, 0.649, 0.9577], ["O", 0.878, 0.6708, 0.9607], ["O", 0.6338, 0.3326, 0.957], ["O", 0.2187, 0.3859, 0.6613], ["O", 0.6312, 0.7236, 0.7352], ["Hf", 0.255, 0.9372, 0.7363], ["Be", 0.6296, 0.7804, 0.9267], ["O", 0.0232, 0.3527, 0.7074], ["O", 0.3278, 0.5091, 0.7193], ["O", 0.4867, 0.4487, 0.6615], ["O", 0.8384, 0.1804, 0.9204], ["O", 0.911, 0.1638, 0.9676], ["Hf", 0.6095, 0.0873, 0.7334], ["Be", 0.5517, 0.1878, 0.9394], ["Hf", 0.4539, 0.626, 0.7555], ["O", 0.1947, 0.0914, 0.8747], ["O", 0.6818, 0.3535, 0.6624], ["O", 0.9187, 0.3693, 0.7983], ["Be", 0.9968, 0.8377, 0.9507], ["Be", 0.0436, 0.9051, 0.6822], ["Be", 0.3906, 0.8003, 0.792], ["O", 0.3432, 0.7303, 0.7594], ["O", 0.2772, 0.9319, 0.9133], ["Be", 0.9052, 0.8325, 0.8236], ["O", 0.2442, 0.1541, 0.8171], ["O", 0.2047, 0.3337, 0.9615], ["O", 0.0877, 0.7949, 0.6645], ["O", 0.5358, 0.155, 0.9054], ["Be", 0.8531, 0.6703, 0.6868], ["O", 0.3866, 0.5236, 0.8538], ["O", 0.5172, 0.0887, 0.7706], ["Be", 0.0659, 0.6678, 0.6852], ["Be", 0.2242, 0.1184, 0.6855], ["Hf", 0.8687, 0.5307, 0.9288], ["O", 0.5583, 0.8328, 0.7903], ["Be", 0.6593, 0.0836, 0.8428], ["O", 0.6735, 0.5123, 0.9167], ["Be", 0.3328, 0.3657, 0.728], ["Hf", 0.0962, 0.8873, 0.8844], ["O", 0.534, 0.1265, 0.8431], ["O", 0.1489, 0.8608, 0.9616], ["Be", 0.6322, 0.4638, 0.6657], ["O", 0.3199, 0.8894, 0.8066], ["O", 0.293, 0.267, 0.7017], ["O", 0.4611, 0.5548, 0.7996], ["O", 0.9689, 0.8694, 0.9166]]}, "definitions": "The barrier for holes is the channel's valence edge less the insulator's, and that for electrons is the insulator's conduction edge less the channel's. By our own rule, the glass's valence edge passes over one filled level for every 20 anions, which in oxides usually puts it 0.2 to 0.7 eV under the highest, and with nitrogen can put it further. Its conduction edge passes over up to as many empty levels that are spread over fewer than ten atoms.", "run_times": ["r²SCAN and HSE06 on the channel's crystal (4 atoms): 11 s on 16 vCPUs (Intel Xeon).", "melt, quench and vibrations of the glass with PET-MAD, 6 runs (124 atoms): 1,548 to 3,564 s each on 4 vCPUs (AMD EPYC, Intel Xeon).", "r²SCAN relaxation of the glass in the DFT code, 6 runs (124 atoms): 141 to 421 s each on 16 vCPUs (AMD EPYC, Intel Xeon).", "levels of the glass in the DFT code, once with HSE06 and twice with dielectric-dependent PBE0, 6 runs (124 atoms): 295 to 444 s each on 16 vCPUs (AMD EPYC).", "melt and quench of the insulator on the channel with PET-MAD, 10 runs (308 atoms): 1,004 to 3,912 s each on 16 vCPUs (AMD EPYC, Intel Xeon).", "r²SCAN relaxation of the stack in the DFT code, 10 runs (398 atoms): 371 to 1,036 s each on 16 vCPUs (AMD EPYC, Intel Xeon)."]}